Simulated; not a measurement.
{"formula": "HfN", "space_group": "Fm-3m", "property": "sound speeds, the Debye temperature, and rough estimates of the thermal conductivity", "method": {"name": "Christoffel's equation for sound, starting from the crystal as relaxed in r²SCAN+D4", "program": "dft", "run_in": "r²SCAN+D4", "by_quantity": ["Debye temperature, longitudinal speed of sound, transverse speed of sound: r²SCAN+D4, from the elastic constants"], "in_general": "The elastic constants, from strained cells in the ground state's own method, give the speeds and the Debye temperature. Cahill's model gives the conductivity of a glass, and Slack's formula a rough one for the crystal, with no scattering calculated and the anharmonicity guessed from Poisson's ratio. In our test on 51 measured crystals, with r²SCAN's elastic constants, Slack's was typically off by a factor of 2.6, either way. The ground state's own program gives the stresses. Our own scripts fit the elastic constants to them, and apply the published formulas."}, "structure": {"cell": {"a": 4.516}, "sites": [["Hf", "4a", 0, 0, 0], ["N", "4b", 0.5, 0.5, 0.5]], "relaxed_in": "r²SCAN+D4", "starting_structure": "a measured one from the Crystallography Open Database"}, "values": {"longitudinal_sound_speed_of_a_polycrystal_in_km/s": 6.06, "shear_sound_speed_of_a_polycrystal_in_km/s": 3.47, "Debye_mean_of_the_sound_speeds_in_km/s": 3.82, "highest_sound_speed_in_any_direction_in_km/s": 6.69, "lowest_sound_speed_in_any_direction_in_km/s": 3.03, "acoustic_impedance_of_a_polycrystal_in_MRayl": 84.1, "Debye_temperature_from_the_elastic_constants_in_K": 503, "least_lattice_thermal_conductivity_at_300_K_by_Cahill's_model_in_W/(m_K)": 1.19, "lattice_thermal_conductivity_at_300_K_by_Slack's_formula_in_W/(m_K)": null}, "notes_on_the_results": {"notes": ["Sound, from the elastic constants by the DFT code's r²SCAN+D4: in a polycrystal 6.06 km/s lengthwise and 3.47 in shear, from a bulk modulus of 286 GPa, a shear modulus of 168 GPa and a density of 13.88 g/cm³. Its acoustic impedance is 84.1 MRayl.", "The three waves' speeds in km/s are 6.69, 3.03 and 3.03 along a. Over all directions they range from 3.03 to 6.69.", "Debye temperature: 503 K, from a mean speed of 3.82 km/s, which is over the single crystal's directions and weights the slowest waves most.", "Cahill's model gives 1.19 W/(m K) at 300 K for the conductivity that its lattice would have as a glass, which is roughly the least that it could have.", "In r²SCAN+D4 it is a metal, whose electrons carry and scatter heat, so Slack's estimate is left out.", "A scan of these strained cells with the program dftd4 found no sharp step in D4."]}, "run_times": {"this_calculation": ["r²SCAN+D4 relaxation in a fixed cell for the elastic constants, 2 runs (2 atoms, 26×26×26 k-mesh, 1 step): 12 to 14 s each on 16 vCPUs (Intel Xeon).", "r²SCAN+D4 relaxation in a fixed cell for the elastic constants (2 atoms, 26×26×26 k-mesh, 1 step): 5 s on 4 vCPUs (AMD EPYC).", "dftd4, D4 dispersion coefficients under strain (2 atoms): 1 s on 4 vCPUs (AMD EPYC).", "Together these used 7.3 vCPU-minutes."]}}